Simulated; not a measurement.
{"property": "XPS core-level shifts at a defect", "host": "hexagonal La₂O₃", "formula": "La2O3", "space_group": "P-3m1", "defect": "Y on a site of La next to a vacancy of O", "symbol": "Y_La–v_O(-2)", "charge": -2, "series": ["Core-level shifts of Y in hexagonal La₂O₃", "Core-level shifts of the host's atoms around a guest on a site of La next to a vacancy of O in hexagonal La₂O₃"], "method": "Every value is calculated by DFT, and not measured, in the plane-wave PAW program VASP 6.6.1. The cell has 120 sites, on a lattice from r²SCAN in our DFT code, with one mean-value k-point, a cutoff of 410 eV and the PAW files La, O and Y_sv. The start is the lowest state of this charge in an earlier search of many sites, shapes and spins, in r²SCAN and HSE06. Its relaxation is in the meta-GGA r²SCAN, as a closed shell. That state's bonds, charges and core levels are used to choose at most three atoms, within 5.5 Å of the defect. On that structure, r²SCAN, the screened hybrid HSE06 and the GGA PBEsol give each one's binding energy as the difference of two total energies (ΔSCF), without and with a whole core hole. Its electron leaves the cell, the valence electrons relax, and the atoms and the other core electrons are held. The hole has no spin, and there is no spin–orbit coupling. Such an energy holds a constant of the PAW file, so only its shift is given, from a reference in the same supercell. Our own code aligns each cell with the perfect one by its far atoms' core levels, and takes out the potential of a charged defect's images, as Kumagai and Oba's point charges (Phys. Rev. B 89, 195205) in the crystal's calculated static permittivity. Bader charges are from critic2, with the smooth valence density summed in the whole density's basins, so they can differ from all-electron ones. The warm-ups start from neutral atoms' density, which in a charged cell draws a harmless warning from VASP's mixer (BRMIX).", "definitions": "A positive shift is to a higher binding energy. It's that between two peaks of one sample, with one Fermi level, in the limit of few defects. A defect that moves the Fermi level also moves all the peaks together, which isn't counted. A charged defect's own potential is counted, with no screening by free carriers or by a nearby defect of the other sign. The initial-state part is from the Kohn–Sham core level in the ground state, and the screening part is the rest, which is negative where the electrons screen the hole better than at the reference. The final state is the one that an SCF with a closed shell reached, and there are no satellites, widths or intensities. Few atoms lie beside a dilute defect, so a shift doesn't show that its peak could be seen. A small v is a vacancy.", "lab_check": "This method missed its lab check, whose mark was a mean miss of 25%. On 36 shifts of a host's atom with one or two known bonds changed, r²SCAN's mean miss was 0.63 eV, or 56% of the measured shifts' mean size (59% in HSE06 and 52% in PBEsol). Of the 34 that were measured at 0.3 eV or more, it gave 33 the right sign and 1 almost no shift, but it gave the smaller shift of Si–H in silicon the wrong sign. All are lines of O, C, Si, Ge or As, so no metal's line was checked, and none was measured at a lone defect in a bulk crystal. They are of the same bond at a surface, at an interface or in a film, where its strain, screening and charge differ. Our shift was too large in 13 of the 14 where our defect was charged (mostly O–H), and too small in 15 of the 22 where it was neutral. On 6 shifts between two forms of a guest, mostly in heavily doped or implanted samples, r²SCAN's mean miss was 2.55 eV (89%), with every sign right. Most of that miss is from two shifts in SiO₂ between forms of opposite charge, which it made about 2.5 times too large.", "known_error": "In our tests in r²SCAN, a cell about twice as large moved 35 shifts at 16 charged defects by a mean 0.02 eV (1.5% of their mean size) and at most 0.08, and 12 shifts at 6 neutral ones by a mean 0.04 eV (6%) and at most 0.15, at a deep defect in silicon. A cutoff of 600 eV with harder PAW files for the light elements moved 20 shifts by a mean 0.01 eV (0.7%). Like atoms' core levels in the perfect cells differ by up to 0.04 eV, and mostly by under 0.01, so a shift of under 0.1 eV means little. Searching 61 defects again, with three times the random moves, found a lower state at 7 of their 183 stable charges (4%).", "notes": ["In r²SCAN 0.64 electrons lie in Bader basins with no nucleus, in the vacancy or in bonds, and no atom's charge counts them."], "lines": [{"line": "Y 3d", "atom": "Y1", "which": "the defect's own Y", "neighbours_in_r²SCAN": "5 O at 2.22 to 2.53 Å", "Bader_charge_in_r²SCAN_e": 1.94, "against": "the line of Y_La(0) in the same crystal", "note": "With the hole the far atoms feel only part of the charge that they do of a hole in the perfect crystal (59% in r²SCAN, 63% in HSE06 and 52% in PBEsol). So some charge may have fallen towards that hole, or another final state may lie close by, and this shift is less sure.", "shift_eV": {"r²SCAN": -1.52, "HSE06": -1.67, "PBEsol": -1.35}, "agreement_between_methods": "The three methods agree on the sign. They span 0.32 eV, or 21% of their mean size.", "parts_in_r²SCAN_eV": {"initial_state": -0.57, "screening": -0.95}, "alignment_and_images_included_in_r²SCAN_eV": -0.2, "reference_sites_in_r²SCAN": [{"neighbours": "7 O at 2.25 to 2.69 Å", "Bader_charge_e": 2.19}]}, {"line": "O 1s", "atom": "O5", "which": "the O whose bonds the defect changes most, or one of several such, which is on or near a site of its own, 2.3 Å from the nearest part of the defect", "neighbours_in_r²SCAN": "1 Y at 2.35 Å and 3 La at 2.36 to 2.50 Å", "Bader_charge_in_r²SCAN_e": -1.41, "against": "the line of O on the same kind of site in the perfect crystal", "note": "With the hole the far atoms feel only part of the charge that they do of a hole in the perfect crystal (73% in r²SCAN and 71% in PBEsol). So some charge may have fallen towards that hole, or another final state may lie close by, and this shift is less sure.", "shift_eV": {"r²SCAN": -0.38, "HSE06": -0.4, "PBEsol": -0.35}, "shift_from_the_mean_line_of_all_its_sites_eV": {"r²SCAN": -0.25, "HSE06": -0.26, "PBEsol": -0.22}, "agreement_between_methods": "The three methods agree on the sign. They span 0.05 eV, or 13% of their mean size.", "parts_in_r²SCAN_eV": {"initial_state": -0.24, "screening": -0.14}, "alignment_and_images_included_in_r²SCAN_eV": -0.32, "reference_sites_in_r²SCAN": [{"share": 0.33, "neighbours": "6 La at 2.73 Å", "Bader_charge_e": -1.44, "shift_from_the_mean_eV": -0.26}, {"is_this_atom's": true, "share": 0.67, "neighbours": "4 La at 2.37 to 2.45 Å", "Bader_charge_e": -1.36, "shift_from_the_mean_eV": 0.13}]}], "structure_in_r²SCAN": {"shape": "One Y lies on a 7-fold site of La, with 5 O at 2.22 to 2.53 Å. A 6-fold site of O is empty, 2.90 Å from the Y. The empty site of O is of kind 1 of 2, which has 6 La at 2.73 Å in the perfect crystal.", "largest_force_eV_per_Å": 0.03, "nearest_and_most_shifted_atoms": {"columns": "atom, x, y and z (Å from the defect's middle), Bader charge (e), and initial-state shift (eV; La 3d, O 1s and Y 3d) from its own site in the perfect crystal, or for one of the defect's own atoms from its reference", "rows": ["Y1 -1.049 0.505 -0.866 +1.94 -0.57", "O2 -0.772 -1.653 -1.318 -1.42 -0.17", "O3 -2.762 1.875 -1.236 -1.41 -0.20", "O4 -0.822 0.662 -3.150 -1.39 -0.22", "O5 0.936 1.694 -1.267 -1.41 -0.24", "O6 -2.726 -0.454 0.770 -1.47 -0.11", "La7 2.972 0.668 -0.678 +1.91 -0.28", "La8 -0.966 -1.634 2.375 +1.92 -0.31", "La9 1.027 1.845 2.401 +1.95 -0.33", "La10 1.079 -2.844 -0.696 +1.92 -0.48", "La11 3.085 -1.677 2.417 +1.93 -0.33", "O12 2.977 0.609 3.023 -1.38 -0.17", "O13 1.049 -2.729 3.035 -1.38 -0.16", "O14 3.013 -1.620 -1.307 -1.38 -0.16", "O15 -0.888 0.636 3.064 -1.38 -0.21", "O16 -0.889 3.068 1.002 -1.44 -0.25", "La17 -1.000 -1.610 -3.732 +1.95 -0.30", "La18 -2.867 1.686 -3.697 +1.95 -0.32", "La19 1.070 1.773 -3.763 +2.06 -0.39", "La20 -2.885 4.083 -0.636 +2.06 -0.39"]}, "references": {"Y_La(0)": "One Y lies on a 7-fold site of La, with 7 O at 2.25 to 2.69 Å."}, "primitive_cell_Å": ["3.9352 0.0000 0.0000", "-1.9676 3.4080 0.0000", "0.0000 0.0000 6.1270"], "supercell_matrix": [[2, 4, 0], [2, -2, 0], [-1, -2, -2]], "nearest_image_Å": 13.6}, "run_times": ["r²SCAN relaxation in VASP, with core levels and a triplet's single point, 2 runs (119 to 120 atoms): 2,207 to 3,313 s each on 16 vCPUs (AMD EPYC, Intel Xeon).", "r²SCAN relaxation of the perfect cell in VASP, with core levels (120 atoms): 1,021 s on 16 vCPUs (AMD EPYC).", "r²SCAN single point in VASP, and its Bader charges in critic2, 3 runs (119 to 120 atoms): 481 to 2,376 s each on 16 vCPUs (AMD EPYC, Intel Xeon).", "r²SCAN single points without a core hole and with each, in VASP, from a semilocal warm-up, 3 runs (119 to 120 atoms): 2,306 to 3,489 s each on 16 vCPUs (AMD EPYC, Intel Xeon).", "HSE06 single point without a core hole, in VASP, from a semilocal warm-up, 3 runs (119 to 120 atoms): 1,509 to 1,659 s each on 16 vCPUs (AMD EPYC, Intel Xeon).", "HSE06 single point with a core hole, in VASP, from a semilocal warm-up, 5 runs (119 to 120 atoms): 1,027 to 1,683 s each on 16 vCPUs (AMD EPYC, Intel Xeon).", "PBEsol single points without a core hole and with each, in VASP, from a semilocal warm-up, 3 runs (119 to 120 atoms): 617 to 1,007 s each on 16 vCPUs (AMD EPYC, Intel Xeon).", "PBEsol single point without a core hole, in VASP, from a semilocal warm-up (120 atoms): 292 s on 16 vCPUs (AMD EPYC)."]}